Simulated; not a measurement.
{"series": "H beside an impurity on one O site of amorphous InGa₃Zn₂O₈ (at O253) in a stack of amorphous Al₂O₃ on amorphous InGa₃Zn₂O₈, by the impurity", "what_changes": "the impurity", "about": "These values are gathered from the members' own records, and the series may have further members that aren't given here. A pair of members is compared in the methods that have both. The methods disagree on it if two put it in opposite orders, each by more than any stated margin, and it's otherwise too close to tell if one is within that margin. Signs are counted likewise. A percentage is null where the mean size is within the margin. Agreement between methods doesn't show that they're right.", "quantities": [{"quantity": "the binding energy against the free atoms or radicals, in eV, with the Fermi level at mid-gap in amorphous InGa₃Zn₂O₈", "methods_and_checks": ["Plane-wave PAW DFT, with waves that fade out about a cutoff of 510 eV and end at 561, the one k-point (¼, ¼, ¼) and 0.01 eV of Gaussian smearing. The meta-GGA r²SCAN and the screened hybrid HSE06 each relaxed all the atoms, at a fixed lattice. The learned potential PET-MAD proposed the forms. Each defect is in its lowest held charge, and a group such as OH is whole unless a note says otherwise. A layer's band edges are calculated apart, in the same functional on a k-mesh, and lined up by the potential at its inner atoms. They are the bulk material's, and lack a thin layer's confinement, though a monolayer's are those of the lone sheet. A crystal's have r²SCAN's shift from spin–orbit coupling, which nothing else has, and a glass's lie in the tails of its bands. Against 10 measured activation energies of H₂'s reaction with dangling bonds and of the H's loss, with zero-point terms, HSE06 was 0.35 eV off on average (16% of their size). That missed our marks, but beat predicting no change between like cases. The others' mean misses were: HISS 0.36 eV (17%), r²SCAN 0.39 eV (18%). At the Si and Ge of a channel, its barriers counted from H₂ in the gas were on average 0.33 eV too low (21%), and its energies to free an H atom 0.48 eV too high (18%). Some of the measured barriers count from H₂ dissolved in the oxide, which could move that first error by 0.1 eV (6%) either way. Those are all in Si, SiGe, SiC or SiO₂, and no other material's, passivant's or step's energy was checked. r²SCAN's anharmonic X–H stretches were on average 2.6% from 12 measured ones, some of them on free surfaces. That failed our check, as it did no better between like cases than predicting no change. Against 10 measured levels of dangling bonds at Si and SiC under SiO₂, HSE06 was 0.58 eV off on average (28% of the gap). That failed our check, as it did no better between like cases than predicting no change. On Si its +1/0 levels were on average 0.31 eV too low (28%), and its 0/−1 levels 0.13 eV too high (12%). On SiC those of a C adatom over a second-layer C, which may not be the measured centre, were 2.01 eV too high (62%). Against 46 measured levels of main-group defects in bulk crystals, placed in the middle of such stacks' channels, HSE06 gave a value for 43, and was 0.13 eV off on average (7% of the gap). That missed our marks, but beat predicting no change between like cases. Against 24 measured levels of transition metals placed likewise, HSE06 was 0.18 eV off on average (13% of the gap). That passed our check. Against 9 measured levels in insulators, which are less surely assigned, HSE06 gave a value for 7, and was 0.54 eV off on average (8% of the insulator's calculated gap), mostly too low. That missed our marks, but beat predicting no change between like cases. Against 36 measured valence offsets at insulators, HSE06 was 0.73 eV off on average (36% of their size), mostly too low. That missed our marks, but beat predicting no change between like cases. HSE06's isotropic hyperfine couplings were a median of 22% from 9 measured ones. That missed our marks, but beat predicting no change between like cases."], "members": [{"member": "C", "note": "At mid-gap HSE06 has the charge +6 when bare, and +7 with the passivant. In HSE06's charge +7, +4 and +3 the passivant isn't bonded to C271, as it is in the rest. A level between the two sorts moves the passivant, which may have a barrier. This site's other passivants may count from the higher form, so their energies needn't compare with these. Bare: In HSE06 these atoms have left their sites in the clean stack, by up to 3.9 Å: in charge +6, C271, Ga8, Ga18, In31, Zn44, Zn56 and Zn60; in charge +4, C271, Ga18, Zn44, Zn60 and O130; in charge +3 and +2, C271 and Zn44. The energies and levels of such a charge include that rearrangement. Bare: In charge +3 and +2 the atoms ended in different forms in HSE06 and r²SCAN, so part of their difference is one of structure. Bare: In HSE06's charge +6 and +4 the stack has rebonded well beyond the defect, and an atom over 5 Å away has moved by over 1 Å. Its energy and levels include that rearrangement. Bare: In HSE06 the far atoms' potential fits the model of charge +6 poorly, so its correction is less sure. With the passivant: In HSE06 these atoms have left their sites in the clean stack, by up to 3.8 Å: in charge +7, C271, Ga8, In31, Zn56, Zn57 and Zn60; in charge +5, Ga18, Zn44, O83, O117, O130 and O204; in charge +4 and +3, C271, Zn44 and O83; in charge +2, C271, Ga18 and Zn44; in charge +1, C271; in charge 0 and −1, Zn44. The energies and levels of such a charge include that rearrangement. With the passivant: In HSE06's charge +7 and +4 the stack has rebonded well beyond the defect, and an atom over 5 Å away has moved by over 1 Å. Its energy and levels include that rearrangement. With the passivant: In HSE06 the far atoms' potential fits the model of charge +7, +5 and +4 poorly, so its correction is less sure.", "HSE06": 2.95, "HISS": 3.16, "r²SCAN": 2.55}, {"member": "N", "note": "At mid-gap HSE06 has the charge +5 when bare, and +6 with the passivant. Bare: In HSE06's charge +5, +4 and +3 the atoms that have moved or rebonded reach nearly or right across the cell, so that form may need its own periodic images. In HSE06's charge +6, +5, +4, +3, +2 and +1 the passivant isn't bonded to N271, as it is in the rest. A level between the two sorts moves the passivant, which may have a barrier. Bare: In r²SCAN charge +4 lies 0.28 eV lower, by its relaxation alone, once the defect has moved to a site nearby, which isn't counted here. Bare: In HSE06 these atoms have left their sites in the clean stack, by up to 3.9 Å: in charge +5, Ga18, Zn44, O74, O83 and O204; in charge +4, Zn44, O74, O83 and O204; in charge +3, Ga18, Zn44 and O83; in charge +2, Zn44 and O83; in charge +1, O83. The energies and levels of such a charge include that rearrangement. Bare: In charge +4 the atoms ended in different forms in HSE06 and r²SCAN, so part of their difference is one of structure. Bare: In HSE06 the far atoms' potential fits the model of charge +5, +4 and +3 poorly, so its correction is less sure. With the passivant: In HSE06 these atoms have left their sites in the clean stack, by up to 3.5 Å: in charge +6 and +5, N271, Ga18, Zn44, Zn60, O74 and O83; in charge +4 and +3, N271, Zn44, Zn60, O74 and O83; in charge +2, Zn44 and O83; in charge 0, Zn44. The energies and levels of such a charge include that rearrangement. With the passivant: In HSE06's charge +6, +5, +4 and +3 the stack has rebonded well beyond the defect, and an atom over 5 Å away has moved by over 1 Å. Its energy and levels include that rearrangement. With the passivant: In HSE06 the far atoms' potential fits the model of charge +6, +5, +4 and +3 poorly, so its correction is less sure.", "HSE06": 5.21, "HISS": 5.71, "r²SCAN": 4.58}], "agreement": {"margin": 0.05, "all methods": {"on_each_member's_sign": {"agree": 2, "disagree": 0}, "on_each_pair's_order": {"agree": 1, "disagree": 0}}, "HISS against HSE06": {"on_each_member's_sign": {"agree": 2, "disagree": 0}, "on_each_pair's_order": {"agree": 1, "disagree": 0}, "mean_difference": 0.355, "mean_absolute_difference_as_percent_of_the_mean_size": 8.7, "mean_absolute_difference_in_changes_between_members_as_percent_of_their_mean_size": 12.8}, "r²SCAN against HSE06": {"on_each_member's_sign": {"agree": 2, "disagree": 0}, "on_each_pair's_order": {"agree": 1, "disagree": 0}, "mean_difference": -0.515, "mean_absolute_difference_as_percent_of_the_mean_size": 12.6, "mean_absolute_difference_in_changes_between_members_as_percent_of_their_mean_size": 10.2}}}, {"quantity": "the energy that passivation takes up, in eV, with atoms exchanged with their elements and the Fermi level at mid-gap in amorphous InGa₃Zn₂O₈", "methods_and_checks": ["Plane-wave PAW DFT, with waves that fade out about a cutoff of 510 eV and end at 561, the one k-point (¼, ¼, ¼) and 0.01 eV of Gaussian smearing. The meta-GGA r²SCAN and the screened hybrid HSE06 each relaxed all the atoms, at a fixed lattice. The learned potential PET-MAD proposed the forms. Each defect is in its lowest held charge, and a group such as OH is whole unless a note says otherwise. A layer's band edges are calculated apart, in the same functional on a k-mesh, and lined up by the potential at its inner atoms. They are the bulk material's, and lack a thin layer's confinement, though a monolayer's are those of the lone sheet. A crystal's have r²SCAN's shift from spin–orbit coupling, which nothing else has, and a glass's lie in the tails of its bands. Against 10 measured activation energies of H₂'s reaction with dangling bonds and of the H's loss, with zero-point terms, HSE06 was 0.35 eV off on average (16% of their size). That missed our marks, but beat predicting no change between like cases. The others' mean misses were: HISS 0.36 eV (17%), r²SCAN 0.39 eV (18%). At the Si and Ge of a channel, its barriers counted from H₂ in the gas were on average 0.33 eV too low (21%), and its energies to free an H atom 0.48 eV too high (18%). Some of the measured barriers count from H₂ dissolved in the oxide, which could move that first error by 0.1 eV (6%) either way. Those are all in Si, SiGe, SiC or SiO₂, and no other material's, passivant's or step's energy was checked. r²SCAN's anharmonic X–H stretches were on average 2.6% from 12 measured ones, some of them on free surfaces. That failed our check, as it did no better between like cases than predicting no change. Against 10 measured levels of dangling bonds at Si and SiC under SiO₂, HSE06 was 0.58 eV off on average (28% of the gap). That failed our check, as it did no better between like cases than predicting no change. On Si its +1/0 levels were on average 0.31 eV too low (28%), and its 0/−1 levels 0.13 eV too high (12%). On SiC those of a C adatom over a second-layer C, which may not be the measured centre, were 2.01 eV too high (62%). Against 46 measured levels of main-group defects in bulk crystals, placed in the middle of such stacks' channels, HSE06 gave a value for 43, and was 0.13 eV off on average (7% of the gap). That missed our marks, but beat predicting no change between like cases. Against 24 measured levels of transition metals placed likewise, HSE06 was 0.18 eV off on average (13% of the gap). That passed our check. Against 9 measured levels in insulators, which are less surely assigned, HSE06 gave a value for 7, and was 0.54 eV off on average (8% of the insulator's calculated gap), mostly too low. That missed our marks, but beat predicting no change between like cases. Against 36 measured valence offsets at insulators, HSE06 was 0.73 eV off on average (36% of their size), mostly too low. That missed our marks, but beat predicting no change between like cases. HSE06's isotropic hyperfine couplings were a median of 22% from 9 measured ones. That missed our marks, but beat predicting no change between like cases."], "members": [{"member": "C", "note": "At mid-gap HSE06 has the charge +6 when bare, and +7 with the passivant. In HSE06's charge +7, +4 and +3 the passivant isn't bonded to C271, as it is in the rest. A level between the two sorts moves the passivant, which may have a barrier. This site's other passivants may count from the higher form, so their energies needn't compare with these. Bare: In HSE06 these atoms have left their sites in the clean stack, by up to 3.9 Å: in charge +6, C271, Ga8, Ga18, In31, Zn44, Zn56 and Zn60; in charge +4, C271, Ga18, Zn44, Zn60 and O130; in charge +3 and +2, C271 and Zn44. The energies and levels of such a charge include that rearrangement. Bare: In charge +3 and +2 the atoms ended in different forms in HSE06 and r²SCAN, so part of their difference is one of structure. Bare: In HSE06's charge +6 and +4 the stack has rebonded well beyond the defect, and an atom over 5 Å away has moved by over 1 Å. Its energy and levels include that rearrangement. Bare: In HSE06 the far atoms' potential fits the model of charge +6 poorly, so its correction is less sure. With the passivant: In HSE06 these atoms have left their sites in the clean stack, by up to 3.8 Å: in charge +7, C271, Ga8, In31, Zn56, Zn57 and Zn60; in charge +5, Ga18, Zn44, O83, O117, O130 and O204; in charge +4 and +3, C271, Zn44 and O83; in charge +2, C271, Ga18 and Zn44; in charge +1, C271; in charge 0 and −1, Zn44. The energies and levels of such a charge include that rearrangement. With the passivant: In HSE06's charge +7 and +4 the stack has rebonded well beyond the defect, and an atom over 5 Å away has moved by over 1 Å. Its energy and levels include that rearrangement. With the passivant: In HSE06 the far atoms' potential fits the model of charge +7, +5 and +4 poorly, so its correction is less sure.", "HSE06": -0.69, "HISS": -0.9, "r²SCAN": -0.22}, {"member": "N", "note": "At mid-gap HSE06 has the charge +5 when bare, and +6 with the passivant. Bare: In HSE06's charge +5, +4 and +3 the atoms that have moved or rebonded reach nearly or right across the cell, so that form may need its own periodic images. In HSE06's charge +6, +5, +4, +3, +2 and +1 the passivant isn't bonded to N271, as it is in the rest. A level between the two sorts moves the passivant, which may have a barrier. Bare: In r²SCAN charge +4 lies 0.28 eV lower, by its relaxation alone, once the defect has moved to a site nearby, which isn't counted here. Bare: In HSE06 these atoms have left their sites in the clean stack, by up to 3.9 Å: in charge +5, Ga18, Zn44, O74, O83 and O204; in charge +4, Zn44, O74, O83 and O204; in charge +3, Ga18, Zn44 and O83; in charge +2, Zn44 and O83; in charge +1, O83. The energies and levels of such a charge include that rearrangement. Bare: In charge +4 the atoms ended in different forms in HSE06 and r²SCAN, so part of their difference is one of structure. Bare: In HSE06 the far atoms' potential fits the model of charge +5, +4 and +3 poorly, so its correction is less sure. With the passivant: In HSE06 these atoms have left their sites in the clean stack, by up to 3.5 Å: in charge +6 and +5, N271, Ga18, Zn44, Zn60, O74 and O83; in charge +4 and +3, N271, Zn44, Zn60, O74 and O83; in charge +2, Zn44 and O83; in charge 0, Zn44. The energies and levels of such a charge include that rearrangement. With the passivant: In HSE06's charge +6, +5, +4 and +3 the stack has rebonded well beyond the defect, and an atom over 5 Å away has moved by over 1 Å. Its energy and levels include that rearrangement. With the passivant: In HSE06 the far atoms' potential fits the model of charge +6, +5, +4 and +3 poorly, so its correction is less sure.", "HSE06": -2.94, "HISS": -3.45, "r²SCAN": -2.25}], "agreement": {"margin": 0.05, "all methods": {"on_each_member's_sign": {"agree": 2, "disagree": 0}, "on_each_pair's_order": {"agree": 1, "disagree": 0}}, "HISS against HSE06": {"on_each_member's_sign": {"agree": 2, "disagree": 0}, "on_each_pair's_order": {"agree": 1, "disagree": 0}, "mean_difference": -0.36, "mean_absolute_difference_as_percent_of_the_mean_size": 19.8, "mean_absolute_difference_in_changes_between_members_as_percent_of_their_mean_size": 13.3}, "r²SCAN against HSE06": {"on_each_member's_sign": {"agree": 2, "disagree": 0}, "on_each_pair's_order": {"agree": 1, "disagree": 0}, "mean_difference": 0.58, "mean_absolute_difference_as_percent_of_the_mean_size": 32.0, "mean_absolute_difference_in_changes_between_members_as_percent_of_their_mean_size": 9.8}}}, {"quantity": "the level +5/+4 with the passivant, in eV over the valence edge of amorphous InGa₃Zn₂O₈", "methods_and_checks": ["Plane-wave PAW DFT, with waves that fade out about a cutoff of 510 eV and end at 561, the one k-point (¼, ¼, ¼) and 0.01 eV of Gaussian smearing. The meta-GGA r²SCAN and the screened hybrid HSE06 each relaxed all the atoms, at a fixed lattice. The learned potential PET-MAD proposed the forms. Each defect is in its lowest held charge, and a group such as OH is whole unless a note says otherwise. A layer's band edges are calculated apart, in the same functional on a k-mesh, and lined up by the potential at its inner atoms. They are the bulk material's, and lack a thin layer's confinement, though a monolayer's are those of the lone sheet. A crystal's have r²SCAN's shift from spin–orbit coupling, which nothing else has, and a glass's lie in the tails of its bands. Against 10 measured activation energies of H₂'s reaction with dangling bonds and of the H's loss, with zero-point terms, HSE06 was 0.35 eV off on average (16% of their size). That missed our marks, but beat predicting no change between like cases. The others' mean misses were: HISS 0.36 eV (17%), r²SCAN 0.39 eV (18%). At the Si and Ge of a channel, its barriers counted from H₂ in the gas were on average 0.33 eV too low (21%), and its energies to free an H atom 0.48 eV too high (18%). Some of the measured barriers count from H₂ dissolved in the oxide, which could move that first error by 0.1 eV (6%) either way. Those are all in Si, SiGe, SiC or SiO₂, and no other material's, passivant's or step's energy was checked. r²SCAN's anharmonic X–H stretches were on average 2.6% from 12 measured ones, some of them on free surfaces. That failed our check, as it did no better between like cases than predicting no change. Against 10 measured levels of dangling bonds at Si and SiC under SiO₂, HSE06 was 0.58 eV off on average (28% of the gap). That failed our check, as it did no better between like cases than predicting no change. On Si its +1/0 levels were on average 0.31 eV too low (28%), and its 0/−1 levels 0.13 eV too high (12%). On SiC those of a C adatom over a second-layer C, which may not be the measured centre, were 2.01 eV too high (62%). Against 46 measured levels of main-group defects in bulk crystals, placed in the middle of such stacks' channels, HSE06 gave a value for 43, and was 0.13 eV off on average (7% of the gap). That missed our marks, but beat predicting no change between like cases. Against 24 measured levels of transition metals placed likewise, HSE06 was 0.18 eV off on average (13% of the gap). That passed our check. Against 9 measured levels in insulators, which are less surely assigned, HSE06 gave a value for 7, and was 0.54 eV off on average (8% of the insulator's calculated gap), mostly too low. That missed our marks, but beat predicting no change between like cases. Against 36 measured valence offsets at insulators, HSE06 was 0.73 eV off on average (36% of their size), mostly too low. That missed our marks, but beat predicting no change between like cases. HSE06's isotropic hyperfine couplings were a median of 22% from 9 measured ones. That missed our marks, but beat predicting no change between like cases."], "members": [{"member": "C", "note": "In HSE06 these two charges are never the lowest together. In HSE06's charge +7, +4 and +3 the passivant isn't bonded to C271, as it is in the rest. A level between the two sorts moves the passivant, which may have a barrier. This site's other passivants may count from the higher form, so their energies needn't compare with these. Bare: In HSE06 these atoms have left their sites in the clean stack, by up to 3.9 Å: in charge +6, C271, Ga8, Ga18, In31, Zn44, Zn56 and Zn60; in charge +4, C271, Ga18, Zn44, Zn60 and O130; in charge +3 and +2, C271 and Zn44. The energies and levels of such a charge include that rearrangement. Bare: In charge +3 and +2 the atoms ended in different forms in HSE06 and r²SCAN, so part of their difference is one of structure. Bare: In HSE06's charge +6 and +4 the stack has rebonded well beyond the defect, and an atom over 5 Å away has moved by over 1 Å. Its energy and levels include that rearrangement. Bare: In HSE06 the far atoms' potential fits the model of charge +6 poorly, so its correction is less sure. With the passivant: In HSE06 these atoms have left their sites in the clean stack, by up to 3.8 Å: in charge +7, C271, Ga8, In31, Zn56, Zn57 and Zn60; in charge +5, Ga18, Zn44, O83, O117, O130 and O204; in charge +4 and +3, C271, Zn44 and O83; in charge +2, C271, Ga18 and Zn44; in charge +1, C271; in charge 0 and −1, Zn44. The energies and levels of such a charge include that rearrangement. With the passivant: In HSE06's charge +7 and +4 the stack has rebonded well beyond the defect, and an atom over 5 Å away has moved by over 1 Å. Its energy and levels include that rearrangement. With the passivant: In HSE06 the far atoms' potential fits the model of charge +7, +5 and +4 poorly, so its correction is less sure.", "HSE06": 4.19, "HISS": 5.05, "TASK": 3.34, "r²SCAN": 3.24}, {"member": "N", "note": "In HSE06 these two charges are never the lowest together. In HSE06's charge +6, +5, +4, +3, +2 and +1 the passivant isn't bonded to N271, as it is in the rest. A level between the two sorts moves the passivant, which may have a barrier. Bare: In r²SCAN charge +4 lies 0.28 eV lower, by its relaxation alone, once the defect has moved to a site nearby, which isn't counted here. Bare: In HSE06 these atoms have left their sites in the clean stack, by up to 3.9 Å: in charge +5, Ga18, Zn44, O74, O83 and O204; in charge +4, Zn44, O74, O83 and O204; in charge +3, Ga18, Zn44 and O83; in charge +2, Zn44 and O83; in charge +1, O83. The energies and levels of such a charge include that rearrangement. Bare: In charge +4 the atoms ended in different forms in HSE06 and r²SCAN, so part of their difference is one of structure. Bare: In HSE06 the far atoms' potential fits the model of charge +5, +4 and +3 poorly, so its correction is less sure. With the passivant: In HSE06 these atoms have left their sites in the clean stack, by up to 3.5 Å: in charge +6 and +5, N271, Ga18, Zn44, Zn60, O74 and O83; in charge +4 and +3, N271, Zn44, Zn60, O74 and O83; in charge +2, Zn44 and O83; in charge 0, Zn44. The energies and levels of such a charge include that rearrangement. With the passivant: In HSE06's charge +6, +5, +4 and +3 the stack has rebonded well beyond the defect, and an atom over 5 Å away has moved by over 1 Å. Its energy and levels include that rearrangement. With the passivant: In HSE06 the far atoms' potential fits the model of charge +6, +5, +4 and +3 poorly, so its correction is less sure.", "HSE06": 1.98, "HISS": 2.42, "TASK": 1.1, "r²SCAN": 1.0}], "agreement": {"margin": 0.05, "HISS against HSE06": {"on_each_member's_sign": {"agree": 2, "disagree": 0}, "on_each_pair's_order": {"agree": 1, "disagree": 0}, "mean_difference": 0.65, "mean_absolute_difference_as_percent_of_the_mean_size": 21.1, "mean_absolute_difference_in_changes_between_members_as_percent_of_their_mean_size": 19.0}, "TASK against HSE06": {"on_each_member's_sign": {"agree": 2, "disagree": 0}, "on_each_pair's_order": {"agree": 1, "disagree": 0}, "mean_difference": -0.865, "mean_absolute_difference_as_percent_of_the_mean_size": 28.0, "mean_absolute_difference_in_changes_between_members_as_percent_of_their_mean_size": 1.4}, "r²SCAN against HSE06": {"on_each_member's_sign": {"agree": 2, "disagree": 0}, "on_each_pair's_order": {"agree": 1, "disagree": 0}, "mean_difference": -0.965, "mean_absolute_difference_as_percent_of_the_mean_size": 31.3, "mean_absolute_difference_in_changes_between_members_as_percent_of_their_mean_size": 1.4}}}, {"quantity": "the level +4/+3 with the passivant, in eV over the valence edge of amorphous InGa₃Zn₂O₈", "methods_and_checks": ["Plane-wave PAW DFT, with waves that fade out about a cutoff of 510 eV and end at 561, the one k-point (¼, ¼, ¼) and 0.01 eV of Gaussian smearing. The meta-GGA r²SCAN and the screened hybrid HSE06 each relaxed all the atoms, at a fixed lattice. The learned potential PET-MAD proposed the forms. Each defect is in its lowest held charge, and a group such as OH is whole unless a note says otherwise. A layer's band edges are calculated apart, in the same functional on a k-mesh, and lined up by the potential at its inner atoms. They are the bulk material's, and lack a thin layer's confinement, though a monolayer's are those of the lone sheet. A crystal's have r²SCAN's shift from spin–orbit coupling, which nothing else has, and a glass's lie in the tails of its bands. Against 10 measured activation energies of H₂'s reaction with dangling bonds and of the H's loss, with zero-point terms, HSE06 was 0.35 eV off on average (16% of their size). That missed our marks, but beat predicting no change between like cases. The others' mean misses were: HISS 0.36 eV (17%), r²SCAN 0.39 eV (18%). At the Si and Ge of a channel, its barriers counted from H₂ in the gas were on average 0.33 eV too low (21%), and its energies to free an H atom 0.48 eV too high (18%). Some of the measured barriers count from H₂ dissolved in the oxide, which could move that first error by 0.1 eV (6%) either way. Those are all in Si, SiGe, SiC or SiO₂, and no other material's, passivant's or step's energy was checked. r²SCAN's anharmonic X–H stretches were on average 2.6% from 12 measured ones, some of them on free surfaces. That failed our check, as it did no better between like cases than predicting no change. Against 10 measured levels of dangling bonds at Si and SiC under SiO₂, HSE06 was 0.58 eV off on average (28% of the gap). That failed our check, as it did no better between like cases than predicting no change. On Si its +1/0 levels were on average 0.31 eV too low (28%), and its 0/−1 levels 0.13 eV too high (12%). On SiC those of a C adatom over a second-layer C, which may not be the measured centre, were 2.01 eV too high (62%). Against 46 measured levels of main-group defects in bulk crystals, placed in the middle of such stacks' channels, HSE06 gave a value for 43, and was 0.13 eV off on average (7% of the gap). That missed our marks, but beat predicting no change between like cases. Against 24 measured levels of transition metals placed likewise, HSE06 was 0.18 eV off on average (13% of the gap). That passed our check. Against 9 measured levels in insulators, which are less surely assigned, HSE06 gave a value for 7, and was 0.54 eV off on average (8% of the insulator's calculated gap), mostly too low. That missed our marks, but beat predicting no change between like cases. Against 36 measured valence offsets at insulators, HSE06 was 0.73 eV off on average (36% of their size), mostly too low. That missed our marks, but beat predicting no change between like cases. HSE06's isotropic hyperfine couplings were a median of 22% from 9 measured ones. That missed our marks, but beat predicting no change between like cases."], "members": [{"member": "C", "note": "In HSE06 these two charges are never the lowest together. In HSE06's charge +7, +4 and +3 the passivant isn't bonded to C271, as it is in the rest. A level between the two sorts moves the passivant, which may have a barrier. This site's other passivants may count from the higher form, so their energies needn't compare with these. Bare: In HSE06 these atoms have left their sites in the clean stack, by up to 3.9 Å: in charge +6, C271, Ga8, Ga18, In31, Zn44, Zn56 and Zn60; in charge +4, C271, Ga18, Zn44, Zn60 and O130; in charge +3 and +2, C271 and Zn44. The energies and levels of such a charge include that rearrangement. Bare: In charge +3 and +2 the atoms ended in different forms in HSE06 and r²SCAN, so part of their difference is one of structure. Bare: In HSE06's charge +6 and +4 the stack has rebonded well beyond the defect, and an atom over 5 Å away has moved by over 1 Å. Its energy and levels include that rearrangement. Bare: In HSE06 the far atoms' potential fits the model of charge +6 poorly, so its correction is less sure. With the passivant: In HSE06 these atoms have left their sites in the clean stack, by up to 3.8 Å: in charge +7, C271, Ga8, In31, Zn56, Zn57 and Zn60; in charge +5, Ga18, Zn44, O83, O117, O130 and O204; in charge +4 and +3, C271, Zn44 and O83; in charge +2, C271, Ga18 and Zn44; in charge +1, C271; in charge 0 and −1, Zn44. The energies and levels of such a charge include that rearrangement. With the passivant: In HSE06's charge +7 and +4 the stack has rebonded well beyond the defect, and an atom over 5 Å away has moved by over 1 Å. Its energy and levels include that rearrangement. With the passivant: In HSE06 the far atoms' potential fits the model of charge +7, +5 and +4 poorly, so its correction is less sure.", "HSE06": 1.66, "HISS": 2.3, "TASK": 0.88, "r²SCAN": 0.74}, {"member": "N", "note": "In HSE06 these two charges are never the lowest together. In HSE06's charge +6, +5, +4, +3, +2 and +1 the passivant isn't bonded to N271, as it is in the rest. A level between the two sorts moves the passivant, which may have a barrier. Bare: In r²SCAN charge +4 lies 0.28 eV lower, by its relaxation alone, once the defect has moved to a site nearby, which isn't counted here. Bare: In HSE06 these atoms have left their sites in the clean stack, by up to 3.9 Å: in charge +5, Ga18, Zn44, O74, O83 and O204; in charge +4, Zn44, O74, O83 and O204; in charge +3, Ga18, Zn44 and O83; in charge +2, Zn44 and O83; in charge +1, O83. The energies and levels of such a charge include that rearrangement. Bare: In charge +4 the atoms ended in different forms in HSE06 and r²SCAN, so part of their difference is one of structure. Bare: In HSE06 the far atoms' potential fits the model of charge +5, +4 and +3 poorly, so its correction is less sure. With the passivant: In HSE06 these atoms have left their sites in the clean stack, by up to 3.5 Å: in charge +6 and +5, N271, Ga18, Zn44, Zn60, O74 and O83; in charge +4 and +3, N271, Zn44, Zn60, O74 and O83; in charge +2, Zn44 and O83; in charge 0, Zn44. The energies and levels of such a charge include that rearrangement. With the passivant: In HSE06's charge +6, +5, +4 and +3 the stack has rebonded well beyond the defect, and an atom over 5 Å away has moved by over 1 Å. Its energy and levels include that rearrangement. With the passivant: In HSE06 the far atoms' potential fits the model of charge +6, +5, +4 and +3 poorly, so its correction is less sure.", "HSE06": 1.85, "HISS": 2.45, "TASK": 1.26, "r²SCAN": 0.95}], "agreement": {"margin": 0.05, "HISS against HSE06": {"on_each_member's_sign": {"agree": 2, "disagree": 0}, "on_each_pair's_order": {"agree": 1, "disagree": 0}, "mean_difference": 0.62, "mean_absolute_difference_as_percent_of_the_mean_size": 35.3, "mean_absolute_difference_in_changes_between_members_as_percent_of_their_mean_size": 21.1}, "TASK against HSE06": {"on_each_member's_sign": {"agree": 2, "disagree": 0}, "on_each_pair's_order": {"agree": 1, "disagree": 0}, "mean_difference": -0.685, "mean_absolute_difference_as_percent_of_the_mean_size": 39.0, "mean_absolute_difference_in_changes_between_members_as_percent_of_their_mean_size": 100.0}, "r²SCAN against HSE06": {"on_each_member's_sign": {"agree": 2, "disagree": 0}, "on_each_pair's_order": {"agree": 1, "disagree": 0}, "mean_difference": -0.91, "mean_absolute_difference_as_percent_of_the_mean_size": 51.9, "mean_absolute_difference_in_changes_between_members_as_percent_of_their_mean_size": 10.5}}}, {"quantity": "the level +3/+2 with the passivant, in eV over the valence edge of amorphous InGa₃Zn₂O₈", "methods_and_checks": ["Plane-wave PAW DFT, with waves that fade out about a cutoff of 510 eV and end at 561, the one k-point (¼, ¼, ¼) and 0.01 eV of Gaussian smearing. The meta-GGA r²SCAN and the screened hybrid HSE06 each relaxed all the atoms, at a fixed lattice. The learned potential PET-MAD proposed the forms. Each defect is in its lowest held charge, and a group such as OH is whole unless a note says otherwise. A layer's band edges are calculated apart, in the same functional on a k-mesh, and lined up by the potential at its inner atoms. They are the bulk material's, and lack a thin layer's confinement, though a monolayer's are those of the lone sheet. A crystal's have r²SCAN's shift from spin–orbit coupling, which nothing else has, and a glass's lie in the tails of its bands. Against 10 measured activation energies of H₂'s reaction with dangling bonds and of the H's loss, with zero-point terms, HSE06 was 0.35 eV off on average (16% of their size). That missed our marks, but beat predicting no change between like cases. The others' mean misses were: HISS 0.36 eV (17%), r²SCAN 0.39 eV (18%). At the Si and Ge of a channel, its barriers counted from H₂ in the gas were on average 0.33 eV too low (21%), and its energies to free an H atom 0.48 eV too high (18%). Some of the measured barriers count from H₂ dissolved in the oxide, which could move that first error by 0.1 eV (6%) either way. Those are all in Si, SiGe, SiC or SiO₂, and no other material's, passivant's or step's energy was checked. r²SCAN's anharmonic X–H stretches were on average 2.6% from 12 measured ones, some of them on free surfaces. That failed our check, as it did no better between like cases than predicting no change. Against 10 measured levels of dangling bonds at Si and SiC under SiO₂, HSE06 was 0.58 eV off on average (28% of the gap). That failed our check, as it did no better between like cases than predicting no change. On Si its +1/0 levels were on average 0.31 eV too low (28%), and its 0/−1 levels 0.13 eV too high (12%). On SiC those of a C adatom over a second-layer C, which may not be the measured centre, were 2.01 eV too high (62%). Against 46 measured levels of main-group defects in bulk crystals, placed in the middle of such stacks' channels, HSE06 gave a value for 43, and was 0.13 eV off on average (7% of the gap). That missed our marks, but beat predicting no change between like cases. Against 24 measured levels of transition metals placed likewise, HSE06 was 0.18 eV off on average (13% of the gap). That passed our check. Against 9 measured levels in insulators, which are less surely assigned, HSE06 gave a value for 7, and was 0.54 eV off on average (8% of the insulator's calculated gap), mostly too low. That missed our marks, but beat predicting no change between like cases. Against 36 measured valence offsets at insulators, HSE06 was 0.73 eV off on average (36% of their size), mostly too low. That missed our marks, but beat predicting no change between like cases. HSE06's isotropic hyperfine couplings were a median of 22% from 9 measured ones. That missed our marks, but beat predicting no change between like cases."], "members": [{"member": "C", "note": "In HSE06 these two charges are never the lowest together. In HSE06's charge +7, +4 and +3 the passivant isn't bonded to C271, as it is in the rest. A level between the two sorts moves the passivant, which may have a barrier. This site's other passivants may count from the higher form, so their energies needn't compare with these. Bare: In HSE06 these atoms have left their sites in the clean stack, by up to 3.9 Å: in charge +6, C271, Ga8, Ga18, In31, Zn44, Zn56 and Zn60; in charge +4, C271, Ga18, Zn44, Zn60 and O130; in charge +3 and +2, C271 and Zn44. The energies and levels of such a charge include that rearrangement. Bare: In charge +3 and +2 the atoms ended in different forms in HSE06 and r²SCAN, so part of their difference is one of structure. Bare: In HSE06's charge +6 and +4 the stack has rebonded well beyond the defect, and an atom over 5 Å away has moved by over 1 Å. Its energy and levels include that rearrangement. Bare: In HSE06 the far atoms' potential fits the model of charge +6 poorly, so its correction is less sure. With the passivant: In HSE06 these atoms have left their sites in the clean stack, by up to 3.8 Å: in charge +7, C271, Ga8, In31, Zn56, Zn57 and Zn60; in charge +5, Ga18, Zn44, O83, O117, O130 and O204; in charge +4 and +3, C271, Zn44 and O83; in charge +2, C271, Ga18 and Zn44; in charge +1, C271; in charge 0 and −1, Zn44. The energies and levels of such a charge include that rearrangement. With the passivant: In HSE06's charge +7 and +4 the stack has rebonded well beyond the defect, and an atom over 5 Å away has moved by over 1 Å. Its energy and levels include that rearrangement. With the passivant: In HSE06 the far atoms' potential fits the model of charge +7, +5 and +4 poorly, so its correction is less sure.", "HSE06": 3.82, "HISS": 4.48, "TASK": 2.26, "r²SCAN": 2.57}, {"member": "N", "note": "In HSE06 these two charges are never the lowest together. In HSE06's charge +6, +5, +4, +3, +2 and +1 the passivant isn't bonded to N271, as it is in the rest. A level between the two sorts moves the passivant, which may have a barrier. Bare: In r²SCAN charge +4 lies 0.28 eV lower, by its relaxation alone, once the defect has moved to a site nearby, which isn't counted here. Bare: In HSE06 these atoms have left their sites in the clean stack, by up to 3.9 Å: in charge +5, Ga18, Zn44, O74, O83 and O204; in charge +4, Zn44, O74, O83 and O204; in charge +3, Ga18, Zn44 and O83; in charge +2, Zn44 and O83; in charge +1, O83. The energies and levels of such a charge include that rearrangement. Bare: In charge +4 the atoms ended in different forms in HSE06 and r²SCAN, so part of their difference is one of structure. Bare: In HSE06 the far atoms' potential fits the model of charge +5, +4 and +3 poorly, so its correction is less sure. With the passivant: In HSE06 these atoms have left their sites in the clean stack, by up to 3.5 Å: in charge +6 and +5, N271, Ga18, Zn44, Zn60, O74 and O83; in charge +4 and +3, N271, Zn44, Zn60, O74 and O83; in charge +2, Zn44 and O83; in charge 0, Zn44. The energies and levels of such a charge include that rearrangement. With the passivant: In HSE06's charge +6, +5, +4 and +3 the stack has rebonded well beyond the defect, and an atom over 5 Å away has moved by over 1 Å. Its energy and levels include that rearrangement. With the passivant: In HSE06 the far atoms' potential fits the model of charge +6, +5, +4 and +3 poorly, so its correction is less sure.", "HSE06": 2.22, "HISS": 2.93, "TASK": 1.36, "r²SCAN": 1.36}], "agreement": {"margin": 0.05, "HISS against HSE06": {"on_each_member's_sign": {"agree": 2, "disagree": 0}, "on_each_pair's_order": {"agree": 1, "disagree": 0}, "mean_difference": 0.685, "mean_absolute_difference_as_percent_of_the_mean_size": 22.7, "mean_absolute_difference_in_changes_between_members_as_percent_of_their_mean_size": 3.1}, "TASK against HSE06": {"on_each_member's_sign": {"agree": 2, "disagree": 0}, "on_each_pair's_order": {"agree": 1, "disagree": 0}, "mean_difference": -1.21, "mean_absolute_difference_as_percent_of_the_mean_size": 40.1, "mean_absolute_difference_in_changes_between_members_as_percent_of_their_mean_size": 43.8}, "r²SCAN against HSE06": {"on_each_member's_sign": {"agree": 2, "disagree": 0}, "on_each_pair's_order": {"agree": 1, "disagree": 0}, "mean_difference": -1.06, "mean_absolute_difference_as_percent_of_the_mean_size": 34.9, "mean_absolute_difference_in_changes_between_members_as_percent_of_their_mean_size": 24.4}}}, {"quantity": "the level +2/+1 with the passivant, in eV over the valence edge of amorphous InGa₃Zn₂O₈", "methods_and_checks": ["Plane-wave PAW DFT, with waves that fade out about a cutoff of 510 eV and end at 561, the one k-point (¼, ¼, ¼) and 0.01 eV of Gaussian smearing. The meta-GGA r²SCAN and the screened hybrid HSE06 each relaxed all the atoms, at a fixed lattice. The learned potential PET-MAD proposed the forms. Each defect is in its lowest held charge, and a group such as OH is whole unless a note says otherwise. A layer's band edges are calculated apart, in the same functional on a k-mesh, and lined up by the potential at its inner atoms. They are the bulk material's, and lack a thin layer's confinement, though a monolayer's are those of the lone sheet. A crystal's have r²SCAN's shift from spin–orbit coupling, which nothing else has, and a glass's lie in the tails of its bands. Against 10 measured activation energies of H₂'s reaction with dangling bonds and of the H's loss, with zero-point terms, HSE06 was 0.35 eV off on average (16% of their size). That missed our marks, but beat predicting no change between like cases. The others' mean misses were: HISS 0.36 eV (17%), r²SCAN 0.39 eV (18%). At the Si and Ge of a channel, its barriers counted from H₂ in the gas were on average 0.33 eV too low (21%), and its energies to free an H atom 0.48 eV too high (18%). Some of the measured barriers count from H₂ dissolved in the oxide, which could move that first error by 0.1 eV (6%) either way. Those are all in Si, SiGe, SiC or SiO₂, and no other material's, passivant's or step's energy was checked. r²SCAN's anharmonic X–H stretches were on average 2.6% from 12 measured ones, some of them on free surfaces. That failed our check, as it did no better between like cases than predicting no change. Against 10 measured levels of dangling bonds at Si and SiC under SiO₂, HSE06 was 0.58 eV off on average (28% of the gap). That failed our check, as it did no better between like cases than predicting no change. On Si its +1/0 levels were on average 0.31 eV too low (28%), and its 0/−1 levels 0.13 eV too high (12%). On SiC those of a C adatom over a second-layer C, which may not be the measured centre, were 2.01 eV too high (62%). Against 46 measured levels of main-group defects in bulk crystals, placed in the middle of such stacks' channels, HSE06 gave a value for 43, and was 0.13 eV off on average (7% of the gap). That missed our marks, but beat predicting no change between like cases. Against 24 measured levels of transition metals placed likewise, HSE06 was 0.18 eV off on average (13% of the gap). That passed our check. Against 9 measured levels in insulators, which are less surely assigned, HSE06 gave a value for 7, and was 0.54 eV off on average (8% of the insulator's calculated gap), mostly too low. That missed our marks, but beat predicting no change between like cases. Against 36 measured valence offsets at insulators, HSE06 was 0.73 eV off on average (36% of their size), mostly too low. That missed our marks, but beat predicting no change between like cases. HSE06's isotropic hyperfine couplings were a median of 22% from 9 measured ones. That missed our marks, but beat predicting no change between like cases."], "members": [{"member": "C", "note": "In HSE06 these two charges are never the lowest together. In HSE06's charge +7, +4 and +3 the passivant isn't bonded to C271, as it is in the rest. A level between the two sorts moves the passivant, which may have a barrier. This site's other passivants may count from the higher form, so their energies needn't compare with these. Bare: In HSE06 these atoms have left their sites in the clean stack, by up to 3.9 Å: in charge +6, C271, Ga8, Ga18, In31, Zn44, Zn56 and Zn60; in charge +4, C271, Ga18, Zn44, Zn60 and O130; in charge +3 and +2, C271 and Zn44. The energies and levels of such a charge include that rearrangement. Bare: In charge +3 and +2 the atoms ended in different forms in HSE06 and r²SCAN, so part of their difference is one of structure. Bare: In HSE06's charge +6 and +4 the stack has rebonded well beyond the defect, and an atom over 5 Å away has moved by over 1 Å. Its energy and levels include that rearrangement. Bare: In HSE06 the far atoms' potential fits the model of charge +6 poorly, so its correction is less sure. With the passivant: In HSE06 these atoms have left their sites in the clean stack, by up to 3.8 Å: in charge +7, C271, Ga8, In31, Zn56, Zn57 and Zn60; in charge +5, Ga18, Zn44, O83, O117, O130 and O204; in charge +4 and +3, C271, Zn44 and O83; in charge +2, C271, Ga18 and Zn44; in charge +1, C271; in charge 0 and −1, Zn44. The energies and levels of such a charge include that rearrangement. With the passivant: In HSE06's charge +7 and +4 the stack has rebonded well beyond the defect, and an atom over 5 Å away has moved by over 1 Å. Its energy and levels include that rearrangement. With the passivant: In HSE06 the far atoms' potential fits the model of charge +7, +5 and +4 poorly, so its correction is less sure.", "HSE06": 1.74, "HISS": 2.25, "TASK": 0.98, "r²SCAN": 0.92}, {"member": "N", "note": "In HSE06 these two charges are never the lowest together. In HSE06's charge +6, +5, +4, +3, +2 and +1 the passivant isn't bonded to N271, as it is in the rest. A level between the two sorts moves the passivant, which may have a barrier. Bare: In r²SCAN charge +4 lies 0.28 eV lower, by its relaxation alone, once the defect has moved to a site nearby, which isn't counted here. Bare: In HSE06 these atoms have left their sites in the clean stack, by up to 3.9 Å: in charge +5, Ga18, Zn44, O74, O83 and O204; in charge +4, Zn44, O74, O83 and O204; in charge +3, Ga18, Zn44 and O83; in charge +2, Zn44 and O83; in charge +1, O83. The energies and levels of such a charge include that rearrangement. Bare: In charge +4 the atoms ended in different forms in HSE06 and r²SCAN, so part of their difference is one of structure. Bare: In HSE06 the far atoms' potential fits the model of charge +5, +4 and +3 poorly, so its correction is less sure. With the passivant: In HSE06 these atoms have left their sites in the clean stack, by up to 3.5 Å: in charge +6 and +5, N271, Ga18, Zn44, Zn60, O74 and O83; in charge +4 and +3, N271, Zn44, Zn60, O74 and O83; in charge +2, Zn44 and O83; in charge 0, Zn44. The energies and levels of such a charge include that rearrangement. With the passivant: In HSE06's charge +6, +5, +4 and +3 the stack has rebonded well beyond the defect, and an atom over 5 Å away has moved by over 1 Å. Its energy and levels include that rearrangement. With the passivant: In HSE06 the far atoms' potential fits the model of charge +6, +5, +4 and +3 poorly, so its correction is less sure.", "HSE06": 2.15, "HISS": 2.6, "TASK": 0.99, "r²SCAN": 1.0}], "agreement": {"margin": 0.05, "HISS against HSE06": {"on_each_member's_sign": {"agree": 2, "disagree": 0}, "on_each_pair's_order": {"agree": 1, "disagree": 0}, "mean_difference": 0.48, "mean_absolute_difference_as_percent_of_the_mean_size": 24.7, "mean_absolute_difference_in_changes_between_members_as_percent_of_their_mean_size": 14.6}, "TASK against HSE06": {"on_each_member's_sign": {"agree": 2, "disagree": 0}, "on_each_pair's_order": {"agree": 0, "disagree": 0, "too_close_to_tell": 1}, "mean_difference": -0.96, "mean_absolute_difference_as_percent_of_the_mean_size": 49.4, "mean_absolute_difference_in_changes_between_members_as_percent_of_their_mean_size": 97.6}, "r²SCAN against HSE06": {"on_each_member's_sign": {"agree": 2, "disagree": 0}, "on_each_pair's_order": {"agree": 1, "disagree": 0}, "mean_difference": -0.985, "mean_absolute_difference_as_percent_of_the_mean_size": 50.6, "mean_absolute_difference_in_changes_between_members_as_percent_of_their_mean_size": 80.5}}}, {"quantity": "the level +1/0 with the passivant, in eV over the valence edge of amorphous InGa₃Zn₂O₈", "methods_and_checks": ["Plane-wave PAW DFT, with waves that fade out about a cutoff of 510 eV and end at 561, the one k-point (¼, ¼, ¼) and 0.01 eV of Gaussian smearing. The meta-GGA r²SCAN and the screened hybrid HSE06 each relaxed all the atoms, at a fixed lattice. The learned potential PET-MAD proposed the forms. Each defect is in its lowest held charge, and a group such as OH is whole unless a note says otherwise. A layer's band edges are calculated apart, in the same functional on a k-mesh, and lined up by the potential at its inner atoms. They are the bulk material's, and lack a thin layer's confinement, though a monolayer's are those of the lone sheet. A crystal's have r²SCAN's shift from spin–orbit coupling, which nothing else has, and a glass's lie in the tails of its bands. Against 10 measured activation energies of H₂'s reaction with dangling bonds and of the H's loss, with zero-point terms, HSE06 was 0.35 eV off on average (16% of their size). That missed our marks, but beat predicting no change between like cases. The others' mean misses were: HISS 0.36 eV (17%), r²SCAN 0.39 eV (18%). At the Si and Ge of a channel, its barriers counted from H₂ in the gas were on average 0.33 eV too low (21%), and its energies to free an H atom 0.48 eV too high (18%). Some of the measured barriers count from H₂ dissolved in the oxide, which could move that first error by 0.1 eV (6%) either way. Those are all in Si, SiGe, SiC or SiO₂, and no other material's, passivant's or step's energy was checked. r²SCAN's anharmonic X–H stretches were on average 2.6% from 12 measured ones, some of them on free surfaces. That failed our check, as it did no better between like cases than predicting no change. Against 10 measured levels of dangling bonds at Si and SiC under SiO₂, HSE06 was 0.58 eV off on average (28% of the gap). That failed our check, as it did no better between like cases than predicting no change. On Si its +1/0 levels were on average 0.31 eV too low (28%), and its 0/−1 levels 0.13 eV too high (12%). On SiC those of a C adatom over a second-layer C, which may not be the measured centre, were 2.01 eV too high (62%). Against 46 measured levels of main-group defects in bulk crystals, placed in the middle of such stacks' channels, HSE06 gave a value for 43, and was 0.13 eV off on average (7% of the gap). That missed our marks, but beat predicting no change between like cases. Against 24 measured levels of transition metals placed likewise, HSE06 was 0.18 eV off on average (13% of the gap). That passed our check. Against 9 measured levels in insulators, which are less surely assigned, HSE06 gave a value for 7, and was 0.54 eV off on average (8% of the insulator's calculated gap), mostly too low. That missed our marks, but beat predicting no change between like cases. Against 36 measured valence offsets at insulators, HSE06 was 0.73 eV off on average (36% of their size), mostly too low. That missed our marks, but beat predicting no change between like cases. HSE06's isotropic hyperfine couplings were a median of 22% from 9 measured ones. That missed our marks, but beat predicting no change between like cases."], "members": [{"member": "C", "note": "In HSE06 these two charges are never the lowest together. In HSE06's charge +7, +4 and +3 the passivant isn't bonded to C271, as it is in the rest. A level between the two sorts moves the passivant, which may have a barrier. This site's other passivants may count from the higher form, so their energies needn't compare with these. Bare: In HSE06 these atoms have left their sites in the clean stack, by up to 3.9 Å: in charge +6, C271, Ga8, Ga18, In31, Zn44, Zn56 and Zn60; in charge +4, C271, Ga18, Zn44, Zn60 and O130; in charge +3 and +2, C271 and Zn44. The energies and levels of such a charge include that rearrangement. Bare: In charge +3 and +2 the atoms ended in different forms in HSE06 and r²SCAN, so part of their difference is one of structure. Bare: In HSE06's charge +6 and +4 the stack has rebonded well beyond the defect, and an atom over 5 Å away has moved by over 1 Å. Its energy and levels include that rearrangement. Bare: In HSE06 the far atoms' potential fits the model of charge +6 poorly, so its correction is less sure. With the passivant: In HSE06 these atoms have left their sites in the clean stack, by up to 3.8 Å: in charge +7, C271, Ga8, In31, Zn56, Zn57 and Zn60; in charge +5, Ga18, Zn44, O83, O117, O130 and O204; in charge +4 and +3, C271, Zn44 and O83; in charge +2, C271, Ga18 and Zn44; in charge +1, C271; in charge 0 and −1, Zn44. The energies and levels of such a charge include that rearrangement. With the passivant: In HSE06's charge +7 and +4 the stack has rebonded well beyond the defect, and an atom over 5 Å away has moved by over 1 Å. Its energy and levels include that rearrangement. With the passivant: In HSE06 the far atoms' potential fits the model of charge +7, +5 and +4 poorly, so its correction is less sure.", "HSE06": 2.87, "HISS": 3.26, "TASK": 1.73, "r²SCAN": 1.75}, {"member": "N", "note": "In HSE06 these two charges are never the lowest together. In HSE06's charge +6, +5, +4, +3, +2 and +1 the passivant isn't bonded to N271, as it is in the rest. A level between the two sorts moves the passivant, which may have a barrier. Bare: In r²SCAN charge +4 lies 0.28 eV lower, by its relaxation alone, once the defect has moved to a site nearby, which isn't counted here. Bare: In HSE06 these atoms have left their sites in the clean stack, by up to 3.9 Å: in charge +5, Ga18, Zn44, O74, O83 and O204; in charge +4, Zn44, O74, O83 and O204; in charge +3, Ga18, Zn44 and O83; in charge +2, Zn44 and O83; in charge +1, O83. The energies and levels of such a charge include that rearrangement. Bare: In charge +4 the atoms ended in different forms in HSE06 and r²SCAN, so part of their difference is one of structure. Bare: In HSE06 the far atoms' potential fits the model of charge +5, +4 and +3 poorly, so its correction is less sure. With the passivant: In HSE06 these atoms have left their sites in the clean stack, by up to 3.5 Å: in charge +6 and +5, N271, Ga18, Zn44, Zn60, O74 and O83; in charge +4 and +3, N271, Zn44, Zn60, O74 and O83; in charge +2, Zn44 and O83; in charge 0, Zn44. The energies and levels of such a charge include that rearrangement. With the passivant: In HSE06's charge +6, +5, +4 and +3 the stack has rebonded well beyond the defect, and an atom over 5 Å away has moved by over 1 Å. Its energy and levels include that rearrangement. With the passivant: In HSE06 the far atoms' potential fits the model of charge +6, +5, +4 and +3 poorly, so its correction is less sure.", "HSE06": 0.87, "HISS": 1.37, "TASK": -0.31, "r²SCAN": -0.02}], "agreement": {"margin": 0.05, "HISS against HSE06": {"on_each_member's_sign": {"agree": 2, "disagree": 0}, "on_each_pair's_order": {"agree": 1, "disagree": 0}, "mean_difference": 0.445, "mean_absolute_difference_as_percent_of_the_mean_size": 23.8, "mean_absolute_difference_in_changes_between_members_as_percent_of_their_mean_size": 5.5}, "TASK against HSE06": {"on_each_member's_sign": {"agree": 1, "disagree": 1}, "on_each_pair's_order": {"agree": 1, "disagree": 0}, "mean_difference": -1.16, "mean_absolute_difference_as_percent_of_the_mean_size": 62.0, "mean_absolute_difference_in_changes_between_members_as_percent_of_their_mean_size": 2.0}, "r²SCAN against HSE06": {"on_each_member's_sign": {"agree": 1, "disagree": 0, "too_close_to_tell": 1}, "on_each_pair's_order": {"agree": 1, "disagree": 0}, "mean_difference": -1.01, "mean_absolute_difference_as_percent_of_the_mean_size": 53.7, "mean_absolute_difference_in_changes_between_members_as_percent_of_their_mean_size": 11.5}}}]}